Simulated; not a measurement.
{"formula": "Ti2NiRuSb2", "space_group": "I-42d", "property": "dielectric response", "method": {"name": "r²SCAN perturbation theory, at 0 K", "program": "dft"}, "notes": ["In our tests on crystals that have gaps under 1.5 eV and no Pb or Bi, the electronic permittivity was up to 40% off.", "The indices and the reflectance, at normal incidence, hold well below the gap and above the vibrations, and the polarisability is by Clausius and Mossotti's relation. A single permittivity is a mean over directions, and the single index and the reflectance follow from the mean electronic permittivity. The principal indices are listed lowest first, and the birefringence is their spread.", "Tensors have x along a and y in the plane of a and b, and a Born tensor is that of the atom at its site's listed position, with a row for each direction of the field.", "The listed frequencies are harmonic, at Γ and transverse, with each degenerate set given once. Stability away from Γ wasn't calculated.", "The static permittivity is for a cell that keeps its shape, so it leaves out any part from a piezoelectric strain.", "The values leave out spin–orbit coupling."], "caution": "Some of these results are doubtful; see the notes after them.", "values": {"static_permittivity": 29.3, "electronic_permittivity": 19.7, "ionic_permittivity": 9.6, "refractive_index": 4.44, "principal_refractive_indices": [4.434, 4.434, 4.454], "birefringence": 0.02, "reflectance_below_the_gap": 0.4, "electronic_polarisability_Å3_per_formula_unit": 22.4, "static_permittivity_tensor": [[29.0, 0, 0], [0, 29.0, 0], [0, 0, 30.0]], "electronic_permittivity_tensor": [[19.7, 0, 0], [0, 19.7, 0], [0, 0, 19.8]], "born_charges_e": [{"site": "Ti", "mean": 3.28, "tensor": [[3.15, 0, 0], [0, 3.33, -0.17], [0, -0.48, 3.34]]}, {"site": "Ni", "mean": -3.83, "tensor": [[-3.86, 0.16, 0], [-0.16, -3.86, 0], [0, 0, -3.78]]}, {"site": "Ru", "mean": -6.65, "tensor": [[-6.56, -0.17, 0], [0.17, -6.56, 0], [0, 0, -6.83]]}, {"site": "Sb", "mean": 1.97, "tensor": [[2.0, 0, 0], [0, 1.94, -0.01], [0, -0.21, 1.96]]}], "infrared_active_frequencies_cm-1": [110, 110, 140, 195, 196, 205, 216, 217, 232, 234, 241, 244, 252, 256], "permittivity_that_each_adds": [0.01, 0.16, 0.05, 0.13, 0.14, 0.02, 0.14, 0.16, 0.03, 1.05, 2.72, 4.54, 0.21, 0.24], "other_optical_frequencies_cm-1": [114, 117, 132, 145, 197, 235, 251, 251, 274, 287], "highest_polar_longitudinal_frequency_cm-1": 294}, "structure": {"cell": {"a": 6.019, "c": 12.003}, "sites": [["Ti", "8d", 0.2546, 0.25, 0.125], ["Ni", "4a", 0, 0, 0], ["Ru", "4b", 0, 0, 0.5], ["Sb", "8d", 0.7622, 0.25, 0.125]], "relaxed_in": "r²SCAN", "starting_structure": "a calculated one from the Open Quantum Materials Database"}, "ground_state": {"method": "r²SCAN", "program": "dft", "energy_above_hull_meV_per_atom": 0, "magnetic_order": "none"}, "notes_on_the_results": {"notes": ["The k-mesh may be coarse for the vibrations. It wasn't refined further, since a small error in their forces would change the static permittivity by under 4%.", "The least direct gap is only 0.71 eV in r²SCAN, whose gaps are usually too narrow, so the electronic permittivity and the figures that grow with it may be too large. In our tests r²SCAN's ε∞ was 7% above measurement in GaAs, but 29% in Cu₂O, whose band edge has d states.", "Of the 9.60 that the ions add to the mean permittivity, 4.54 comes from the vibration at 244 cm⁻¹ (kinetic energy 58% Ti and 30% Ru), 2.72 from that at 241 cm⁻¹ (49% Ti, 35% Ni and 14% Ru) and 1.05 from that at 234 cm⁻¹ (52% Ni, 17% Ti, 17% Sb and 15% Ru). The lowest vibration that adds 0.1 or more is at 110 cm⁻¹ (65% Sb, 15% Ru and 11% Ti), and adds 0.16. The polar vibrations' mean frequency, weighted by what each adds and taken over inverse squares, is 231 cm⁻¹.", "The lowest optical vibration's kinetic energy is 65% Sb, 16% Ru and 10% Ti, and the highest one's 80% Ti and 20% Sb.", "The remaining notes are on the crystal's structure and ground state.", "Without spin–orbit coupling, a narrow gap in r²SCAN of a compound of Sb, Te, Hg or Tl can be too wide as well as too narrow."], "on_the_method": {"known_error": "In our tests against measurements, in r²SCAN, electronic permittivities over 5, in transition metals' compounds, were typically 16% too high (12 crystals), and static ones from 20 to 40 were 16% off (20, mostly measured at room temperature)."}}, "run_times": {"this_property": ["r²SCAN DFPT Γ-point phonons, permittivity and Born charges with their ground state (12 atoms, 200 k-points, further k-points of its own for the field's response): 89 s on 16 vCPUs (AMD EPYC)."]}}